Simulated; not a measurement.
{"formula": "Ce2CmN3", "space_group": "Immm", "property": "band gap", "method": {"name": "HSE06, without phonons or spin–orbit coupling", "program": "dft", "known_error": "In our tests HSE06 left no gap in two magnets that are measured to have one of about 1 eV or more."}, "notes": ["The calculation keeps the crystal's symmetry, so it could miss a gap that needs orbitals or charges to order, or atoms to pair.", "The remaining notes are on the crystal's structure and ground state.", "Nearly all the compounds of Cm from which the hull is built are copies of like elements' compounds, so a missing competing phase is likelier than usual.", "r²SCAN leaves the 4f electron of trivalent Ce at the Fermi level, which can make an insulator a metal. A partly filled 4f shell has several states in r²SCAN, and a calculation can end in one that is up to 0.1 eV per atom above the lowest.", "r²SCAN can give a metal moments that are too large, or that the real one lacks, and can choose the wrong order."], "caution": "The crystal's structure or ground state is in some doubt; see the notes after the results.", "structure": {"cell": {"a": 3.575, "b": 5.072, "c": 10.746}, "sites": [["Ce", "4i", 0, 0, 0.3334], ["Cm", "2a", 0, 0, 0], ["N", "2d", 0.5, 0, 0.5], ["N", "4j", 0.5, 0, 0.1681]], "relaxed_in": "r²SCAN", "starting_structure": "a guess, made by putting other elements into another crystal's structure, with its cell estimated from like compounds, by learned potentials and a fit to DFT's volumes"}, "values": {"band_gap_eV": 0.0}, "ground_state": {"method": "r²SCAN", "program": "dft", "energy_above_hull_meV_per_atom": 4, "band_gap_eV": 0.0, "band_gap_with_spin_orbit_eV": 0.0, "magnetic_order": "antiferromagnetic", "kind_of_order_is_decided_in_this_method": false}, "notes_on_the_results": {"notes": ["The remaining notes are on the crystal's structure and ground state.", "The magnetic order is undecided, since the lowest states are too close to rank with confidence."]}, "run_times": {"this_property": ["HSE06 single point with band energies, 2 runs (12 atoms, 108 k-points, bands at 11 k-points, spin-polarised): 11 to 14 min each on 16 vCPUs (AMD EPYC).", "PBEsol+U single point, 3 runs (12 atoms, 24 k-points, spin-polarised): 13 to 35 s each on 4 vCPUs (Intel Xeon), summing to 78 s.", "PBEsol+U search for the lowest filling of the orbitals (12 atoms, 24 k-points, spin-polarised, light settings): 2.9 min on 4 vCPUs (Intel Xeon).", "Together these used 6.9 vCPU-hours."]}}